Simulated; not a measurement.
{"formula": "Ca2MgPt2Ga3", "space_group": "Cm", "property": "plasma frequency and Fermi velocity", "method": {"name": "r²SCAN", "program": "The DFT code and BoltzTraP2 26.3.1", "known_error": "In our tests on 28 metals, its plasma frequencies missed the measured ones by 13% in the median and were mostly too high, most of all in the magnets Fe and FeSn, at 1.7 and 2.6 times the measured."}, "notes": ["BoltzTraP2 interpolated the bands from 2527 irreducible k-points. The sums over the Fermi surface are at 300 K, without spin–orbit coupling. The plasma frequency is Drude's, unscreened. All electrons are taken to have one mean free path λ, which isn't calculated. Correlations that make electrons heavier are left out."], "structure": {"cell": {"a": 10.223, "b": 4.271, "c": 7.305, "beta": 90.82}, "sites": [["Ca", "2a", 0, 0, 0], ["Ca", "2a", 0.1338, 0, 0.5244], ["Mg", "2a", 0.4129, 0, 0.3214], ["Pt", "2a", 0.2794, 0, 0.0068], ["Pt", "2a", 0.8488, 0, 0.5305], ["Ga", "2a", 0.4165, 0, 0.7113], ["Ga", "2a", 0.7138, 0, 0.8295], ["Ga", "2a", 0.7248, 0, 0.2144]], "relaxed_in": "r²SCAN", "starting_structure": "a calculated one from the Open Quantum Materials Database"}, "values": {"plasma_frequency_eV": 4.22, "rms_fermi_velocity_1e5_m_per_s": 5.76, "resistivity_times_mean_free_path_1e-16_ohm_m2": 17.1, "lowest_plasma_frequency_eV": 3.06, "highest_plasma_frequency_eV": 4.95, "resistivity_times_mean_free_path_along_best_axis_1e-16_ohm_m2": 12.1, "resistivity_times_mean_free_path_along_worst_axis_1e-16_ohm_m2": 30.1}, "ground_state": {"method": "r²SCAN", "program": "dft", "energy_above_hull_meV_per_atom": 23, "magnetic_order": "none"}, "notes_on_the_results": {"notes": ["The plasma frequency is 4.95 eV along b, 4.42 at 6° from the normal to the ab plane and 3.06 at 6° from a, with a root mean square of 4.22. On their own k-mesh, these sums have 0.41 states per eV and atom at the Fermi level.", "The resistivity times λ is 12.1 × 10⁻¹⁶ Ω m² along b, 16.7 at 6° from the normal to the ab plane and 30.1 at 6° from a, with a harmonic mean of 17.1."]}, "run_times": {"this_property": ["r²SCAN single point with band energies, 8 runs (8 atoms, 288 k-points): from 10 s (bands at 148 k-points) to 35 s (bands at 1,263 k-points) on 16 vCPUs (AMD EPYC), summing to 3.2 min.", "BoltzTraP2, band interpolation and Boltzmann transport, 4 runs (8 atoms, 5 bands): from 5 s (148 irreducible k-points) to 29 s (2,527 irreducible k-points) on 4 vCPUs (AMD EPYC), summing to 48 s.", "Together these used 54 vCPU-minutes."]}}